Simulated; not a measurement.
{"formula": "Sr4OBr6", "space_group": "P6_3mc", "property": "orbital make-up of the electronic states", "method": {"name": "r²SCAN+rVV10, with Löwdin's projections of the states", "program": "our DFT code", "known_error": "In our tests on 61 crystals, our DFT code and VASP agreed within 0.05 eV on a centre and 1 point on a share nine times in ten, but another choice of orbitals often changes a share by 10 to 60% of itself, and typically moves a centre by 0.1 eV, or by 0.3 for an early metal's d and 0.7 for a metal's p."}, "notes": ["Our DFT code projects the states on free atoms' orbitals, made orthogonal by Löwdin's method, and our own script averages over energy, so counts and shares are approximate.", "A shell's centre is the mean energy of the middle 80% of its filled states, over all its element's atoms, and its marks are the means around their 10% and 90% points. Its count includes its share of the bonds, so a formally empty shell has one too.", "What a shell has below the lowest energy that is counted, as in the 2s bands of N, O and F, is left out, so its count can be short.", "Energies are from the valence-band top, and states are counted down to −12 eV. A shell may have gaps between its marks, so its centre is a mean and needn't be a level. Weight in a distant band can pull a mark far out, and the centre too.", "The shares of the highest filled and the lowest empty state are means over any states that are degenerate with them. Those within 0.3 eV can differ, since a flatter band nearby can outweigh that state.", "The empty d shell of Sr is projected on for the shares, and not for the counts.", "The d shell of Sr is wide enough to take in part of the neighbours' states, so its weight in the filled states can be too high.", "These states are calculated without spin–orbit coupling, which would split Br 4p.", "The remaining notes are on the crystal's structure and ground state.", "The gap of a halide in r²SCAN+rVV10 is typically 25 to 35% too narrow, by our tests."], "caution": "Some of these results are doubtful; see the notes after them.", "values": {"filled_shells": {"O 2p": {"electrons_per_atom": 5.4, "centre_eV": -0.28, "lower_mark_eV": -1.2, "upper_mark_eV": -0.1}, "Br 4p": {"electrons_per_atom": 5.7, "centre_eV": -1.5, "lower_mark_eV": -2.6, "upper_mark_eV": -0.5}}, "shares_within_0.3_eV_of_the_valence_band_top_percent": {"O 2p": 64, "Br 4p": 26, "Sr 4d": 7, "the rest": 3}, "shares_within_0.3_eV_of_the_conduction_band_bottom_percent": {"Sr 4d": 3, "Br 4p": 3, "the rest": 94}, "shares_of_the_highest_filled_state_percent": {"O 2p": 58, "Br 4p": 35, "Sr 4d": 5, "the rest": 2}, "shares_of_the_lowest_empty_state_percent": {"Sr 4d": 2, "Br 4p": 1, "the rest": 97}}, "structure": {"cell": {"a": 9.835, "c": 7.522}, "sites": [["Sr", "2b", "1/3", "2/3", 0], ["Sr", "6c", 0.2002, 0.7998, 0.4135], ["O", "2b", "1/3", "2/3", 0.3138], ["Br", "6c", 0.1372, 0.8628, 0.027], ["Br", "6c", 0.4665, 0.5335, 0.7096]], "relaxed_in": "r²SCAN+rVV10", "starting_structure": "a calculated one from the Materials Project"}, "ground_state": {"method": "r²SCAN+rVV10", "program": "our DFT code", "energy_above_hull_meV_per_atom": 0, "magnetic_order": "none"}, "notes_on_the_results": {"notes": ["The rest of the states lies in shells that aren't named, such as most elements' outer s, or in no orbital, as between the atoms. At the conduction-band bottom it is so large that the named shells are a poor description. Most metals' empty p shells aren't projected on, so their neighbours' counts and shares take in part of that weight."]}, "run_times": {"this_property": ["Our DFT code, r²SCAN+rVV10 single point with density of states, 2 runs (22 atoms, 36 k-points, 392-point k-mesh for the density of states): 53 to 68 s each on 16 vCPUs (AMD EPYC).", "Of these, the runs added for the analysis of the shells (methods run: r²SCAN+rVV10) used 14 vCPU-minutes.", "Of these, the runs added for the analysis of the band edges (methods run: r²SCAN+rVV10) used 18 vCPU-minutes.", "A calculation may also rest on runs that weren't added for it."]}}